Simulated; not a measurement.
{"formula": "Na3SbS4", "space_group": "P-42_1c", "property": "the optical frequencies, with the atoms that move in each", "method": {"name": "lattice dynamics at Γ, starting from the crystal as relaxed in PBEsol", "program": "our DFT code", "run_in": "PBEsol", "as_run": ["Our DFT code calculated the vibrations at Γ by perturbation theory in PBEsol, for the relaxed crystal."], "in_general": "The harmonic frequencies at the zone centre of the primitive cell are calculated in the ground state's own method and magnetic order, for a metal or an insulator. They leave out the longitudinal shift, anharmonicity and the rest of the zone, so they can't show that a crystal is stable. Against 15 or more crystals' measurements, r²SCAN's and HSE06's highest frequency was typically 2 or 3% off, more if soft. Our DFT code gives the force constants, or VASP the forces on displaced atoms, from which our own scripts take them. The scripts impose the crystal's symmetry and the acoustic sum rule, and find the modes."}, "notes": ["Our DFT code calculated the vibrations at Γ by perturbation theory in PBEsol, for the relaxed crystal."], "structure": {"cell": {"a": 7.089, "c": 7.208}, "sites": [["Na", "2a", 0, 0, 0], ["Na", "4d", 0, 0.5, 0.0612], ["Sb", "2b", 0, 0, 0.5], ["S", "8e", 0.1754, 0.2084, 0.3138]], "relaxed_in": "PBEsol", "starting_structure": "a measured one from the Crystallography Open Database"}, "values": {"lowest_optical_vibration_at_Γ_in_cm⁻¹": 27, "highest_vibration_at_Γ_without_the_longitudinal_shift_in_cm⁻¹": 380}, "notes_on_the_results": {"notes": ["Optical vibrations at Γ in cm⁻¹, each with the element that has the largest share of its kinetic energy: 27 (×2, 62% Na), 59 (80% Na), 63 (×2, 73% Na), 72 (83% Na), 72 (×2, 45% Sb), 73 (57% Sb), 107 (×2, 61% S), 108 (×2, 79% S), 113 (67% S), 120 (81% S), 128 (×2, 78% Na), 132 (78% Na), 141 (×2, 87% Na), 142 (54% Na), 146 (61% Na), 152 (×2, 41% Na), 154 (74% Na), 156 (99% S), 160 (67% S), 170 (92% S), 171 (86% S), 176 (×2, 87% Na), 183 (90% S), 188 (68% S), 190 (×2, 55% S), 202 (×2, 66% S), 348 (100% S), 350 (100% S), 367 (78% S), 368 (×2, 77% S), 379 (72% S), 380 (×2, 71% S). In a polar crystal these are the transverse frequencies.", "Each element's frequency in cm⁻¹, if one of its atoms moved in every primitive cell, all in step, with the other atoms held, as a root mean square over sites and directions: Na 132, Sb 203 and S 226. The root mean square of all the frequencies at Γ, with the three acoustic ones as zero, is 193 cm⁻¹."]}, "run_times": {"this_calculation": ["Our DFT code, PBEsol DFPT Γ-point phonons with their ground state (16 atoms, 48 k-points): 27 s on 16 vCPUs (AMD EPYC)."]}}